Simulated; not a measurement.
{"formula": "Pt2Si", "space_group": "I4/mmm", "property": "dilute substitutional solute", "of": {"solute": "P"}, "method": {"name": "r²SCAN supercell, relaxed in a fixed cell and corrected for its strain", "program": "our DFT code", "known_error": "In pure non-magnetic metals, plain r²SCAN missed 22 measured heats of solution by 0.13 eV on average and up to 0.5, 32 changes of volume by 0.6 Å³ and up to 3.8, with transition metals' the worst, and 18 bindings with a vacancy by 0.07 eV and up to 0.2, and all three heats at saturation were 0.3 to 0.7 eV too high; no compound was checked."}, "notes": ["One atom of P took the place of one of Si or Pt in a supercell of 48 atoms that repeats every 9.9 Å, and the atoms were relaxed in the fixed cell. Each of two unlike sites was calculated.", "No site between the atoms was calculated. Each relaxation kept its starting symmetry, so a lower form with less would have been missed. Zero-point motion and the entropy of vibrations are left out.", "The values leave out spin–orbit coupling."], "structure": {"cell": {"a": 3.945, "c": 5.952}, "sites": [["Pt", "4d", 0, 0.5, 0.25], ["Si", "2a", 0, 0, 0]], "relaxed_in": "r²SCAN", "starting_structure": "a measured one from the Crystallography Open Database"}, "values": {"replaces": "Si", "heat_of_solution_from_its_element_eV": -0.47, "chemical_potential_of_the_replaced_atom_for_that_heat_from_its_element_eV": -1.88, "heat_of_solution_at_saturation_eV": 0.61, "change_of_volume_Å3_per_solute_atom": 0.1}, "ground_state": {"method": "r²SCAN", "program": "our DFT code", "energy_above_hull_meV_per_atom": 0, "magnetic_order": "none"}, "repeats": [{"of": "a solute", "report": ["P as a solute, by VASP in r²SCAN, with the atoms where our DFT code left them, and our DFT code's values in brackets: its heat of solution is −0.47 eV (−0.47), its heat at saturation is 0.61 eV (0.61) and it changes the volume by −0.2 Å³ (0.1).", "Only the sites that gave those values were repeated. The repeat keeps the first calculation's atoms and supercell, so it doesn't show whether a lower form was missed, or test the supercell's size. It takes the first calculation's corrections for finer k-points and for the cell's swelling, its bulk modulus, and its chemical potentials as counted from the elements."], "run_times": {"this_calculation": ["Our DFT code, r²SCAN single point (3 atoms, 432 k-points): 3 s on 4 vCPUs (Intel Xeon 6975P-C)."]}}], "notes_on_the_results": {"notes": ["Its heat of solution on Si is −0.47 eV, counted from black P (space group Cmce; measured enthalpies usually start from red P or else from white P, which lies higher), so dissolving it gives off heat. That is for the growth of the host that favours the solute most, with a chemical potential, counted from the element at 0 K, of −1.88 eV for Si, in equilibrium with solid Pt₅Si₂ from our own calculations. It would be 2.00 eV on Pt, in the growth that favours each. So those differences aren't site preferences. In a growth in which the host is poorest in Si, the P prefers the site of Si to that of Pt by 3.18 eV. In a growth in which the host is poorest in Pt, the P prefers the site of Si to that of Pt by 1.05 eV. At saturation the heat on Si is 0.61 eV, with chemical potentials, counted from the elements at 0 K, of −1.08 eV for P and −1.88 eV for Si, in equilibrium with solid Pt₅Si₂ from our own calculations and solid PtP₂ from the Materials Project. That heat depends on how stable solid Pt₅Si₂ really is, for which only a predicted structure was used. The higher that is, the less dissolves.", "Relaxing moves the nearest atoms: 8 Pt by 0.01 Å inwards on average. By the cell's stress and the host's bulk modulus, each atom of P would hardly change the crystal's volume, by 0.1 Å³. No moment was put on the solute."]}, "run_times": {"this_property": ["Our DFT code, r²SCAN single point, 7 runs: from 9 s (3 atoms, 3,072 k-points) to 94 s (48 atoms, 192 k-points) on 16 vCPUs (AMD EPYC), summing to 4.0 min.", "Our DFT code, r²SCAN relaxation in a fixed cell, 4 runs (48 atoms, 3×3×3 k-mesh): from 16 s (3 steps) to 30 s (4 steps) on 16 vCPUs (AMD EPYC), summing to 92 s.", "Its runs, timed or not, include those on the perfect crystal, but not any shared ones behind its elements' energies and its competing phases."]}}